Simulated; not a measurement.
{"film": "borosilicate glass with four B to 15 Si", "guest": "Rb", "method": "Plane-wave PAW DFT in our DFT code, at Γ, in fixed periodic cells with one added atom of the guest. Many starts were proposed by a learned potential, and r²SCAN found every structure here, with a cutoff of 330 eV, coarse grids and a held total spin. Energies are single points at those structures, with a free spin and the program's search for lower electronic states, in r²SCAN, r²SCAN+rVV10 and PBEsol at 570 eV, and in HSE06 and DD-PBE0 at 510 eV. (The cutoffs are smooth, and the program's warnings quote their upper ends, 10% higher.) Another method may prefer another site, spin or path than r²SCAN's. DD-PBE0 is PBE0 with 1/ε∞ of exact exchange, here 0.47. A full shell with a wide gap was tested for a magnetic state only in r²SCAN. There is no spin–orbit coupling, and no thermal or zero-point term. A cell's highest filled and lowest empty Kohn–Sham levels are given where they lie at the guest, shifted for its images, which can put them outside the gap.", "cells": "The film is modelled by 5 periodic cells, with no surface, which were chosen from 12 for a low energy and a wide gap. Each was built from chosen groups, with no dangling bond, by Wooten, Winer and Weaire's bond switching on our own rough springs, at a chosen 2.12 g/cm³, so its chemistry is assumed, and a deposited film has more defects. The learned potential PET-MAD-S 1.6 then relaxed each, with or without a brief anneal, and kept whichever of 40 or more local disturbances lowered it, and r²SCAN+rVV10 relaxed it to zero stress. This record uses 2 of them.", "check_against_measurements": "We found no measured energy of solution or charge level to check these against. Ten ions' bonds in silica, two silicate glasses and As₂Se₃ were a mean of 3.7% from those in X-ray absorption, and mostly too long, which missed our mark of 3%. The measured ions have compensating charges nearby, which these lack, and six are in a glass of another composition.", "known_errors": "Cells scatter by a median 0.14 eV, and in 10 trials another seed's first search moved the stablest energy by a mean of 0.15 eV (each about 6% of a typical one), and at worst by 0.65 eV. In cells four times as large, 9 energies at charge +1 moved by a mean of 0.02 eV (about 1%), 16 at +2 by 0.10 eV (2%), and 10 at higher charges by 0.25 eV (5%), and at worst by 0.53 eV. About a tenth of charged sites have a potential that is centred away from the guest, and can be further off. VASP's r²SCAN, at the same structures, differed from 21 energies of solution by a mean of 0.04 eV (1.5%). A search twice as hard found a site over 0.1 eV lower for 16 of 81 charges, and ended that much higher for 3. Real films have rarer and deeper sites, and other defects, than a few small cells do, and their density may differ.", "film_alone": {"atoms_in_a_cell": {"Si": 30, "B": 8, "O": 72}, "density_g_per_cm3": 2.11, "r²SCAN_permittivity_at_Γ_as_a_median_of_three_cells": {"static": 3.62, "optical": 2.11}, "gap_at_Γ_eV": {"r²SCAN": 6.36, "r²SCAN+rVV10": 6.22, "PBEsol": 5.68, "HSE06": 7.48, "DD-PBE0": 10.54}}, "definitions": "An energy of solution is that of moving one atom from its own crystal (bcc Rb, relaxed in each semilocal method on a dense mesh), or from the vacuum, to the lowest site found in a cell. Any electrons go to or from the middle of that method's gap. A real contact sets another Fermi level, and each eV higher adds the charge × 1 eV, so a negative energy needn't mean that the metal dissolves. A charge is the whole cell's, and needn't be the guest's oxidation state. Its images are corrected by Kumagai and Oba's scheme. Charges from 0 to +1 were tried. A learned potential relaxed over 100 starts in a cell, in its voids and its bonds, and at each charge r²SCAN relaxed the lowest few and some others. The guest replaces no atom, so a slow reaction with the film could end lower. A charge has values only if r²SCAN leaves no loose electron, hole or spin in the film in at least half of the cells, though the film's own bonds may take up or give a pair of electrons. A level under 0 or over the gap lies in a band. Two of the film's atoms count as bonded up to 0.33 Å over their covalent radii's sum, unless both are Si, Ge, B or P and they share two or more N, O or C neighbours. A bond is listed as broken or made only if their distance also changes by over 0.5 Å, and a metal's contacts with metals, Si or Ge aren't listed.", "stablest_charge_at_mid-gap": {"r²SCAN": "+1", "r²SCAN+rVV10": "+1", "PBEsol": "+1", "HSE06": "+1", "DD-PBE0": "+1"}, "its_mean_energy_of_solution_eV": {"from_its_crystal": {"r²SCAN": -2.45, "r²SCAN+rVV10": -2.69, "PBEsol": -2.19}, "from_the_free_atom": {"r²SCAN": -3.19, "r²SCAN+rVV10": -3.52, "PBEsol": -3.02, "HSE06": -3.23, "DD-PBE0": -3.69}}, "references'_moments_μB": {"the_free_atom": 1.0}, "methods_agree_on": {"the_sign_from_its_crystal": true, "the_sign_from_the_free_atom": true}, "by_charge": {"+1": {"mean_from_its_crystal_eV": {"r²SCAN": -2.45, "r²SCAN+rVV10": -2.69, "PBEsol": -2.19}, "mean_from_the_free_atom_eV": {"r²SCAN": -3.19, "r²SCAN+rVV10": -3.52, "PBEsol": -3.02, "HSE06": -3.23, "DD-PBE0": -3.69}, "r²SCAN_lowest_sites": {"cell 1": {"from_its_crystal_eV": -2.37, "charge_correction_in_that_eV": 0.5, "film's_bonds_changed": "none", "neighbours_Å": "O 2.78, O 2.96, O 3.00, O 3.04, O 3.08, O 3.23, O 3.26", "guest's_Bader_charge_e": 0.92, "cell's_moment_μB": 0, "atoms_within_3.6_Å_of_the_guest_xyz": "O 0.73 -2.63 0.50; O -0.88 2.65 0.99; O -2.72 1.24 -0.29; O 2.31 0.95 1.73; O -0.39 1.74 -2.51; O 2.11 1.46 -1.96; O -3.02 -1.24 -0.10; O 2.74 -1.57 1.13; B 2.09 -2.68 0.69; Si -2.16 2.73 -0.01; Si 1.02 1.20 -3.11; O 0.96 -0.40 -3.35"}, "cell 2": {"from_its_crystal_eV": -2.53, "charge_correction_in_that_eV": 0.49, "film's_bonds_changed": "none", "neighbours_Å": "O 2.98, O 3.01, O 3.04, O 3.14, O 3.36, O 3.39", "guest's_Bader_charge_e": 0.93, "cell's_moment_μB": 0, "atoms_within_3.6_Å_of_the_guest_xyz": "O -1.44 0.42 -2.58; O 2.46 0.84 -1.52; O 1.83 -1.93 1.47; O -0.53 3.09 0.05; O -2.58 -2.16 0.08; O 1.25 -3.08 -0.70; O -0.62 2.38 2.50; O -1.94 -2.08 -2.18"}}}}, "charges_with_no_value": {"0": "In r²SCAN an electron lies in the film, away from the guest, in most or all of the cells."}, "run_times": ["the guest's starting places, by geometry alone, 2 runs: 8 to 9 s each on 4 vCPUs (AMD EPYC 9755).", "relaxations with a learned potential, and not DFT, 8 runs (111 atoms): 8 to 50 s each on one shared H100.", "relaxations at each charge, in r²SCAN at the searches' cutoff, in our DFT code, 2 runs (111 atoms): 44 to 48 s each on one H100.", "single points in r²SCAN, then r²SCAN+rVV10, then PBEsol, with the search for lower states, in our DFT code, 4 runs (110 to 111 atoms): 58 to 119 s each on 8 vCPUs (AMD EPYC, AMD EPYC 9755).", "single points in HSE06, then DD-PBE0, with the search for lower states, in our DFT code, 2 runs (110 atoms): 16 to 19 s each on one H200.", "single points in HSE06, then DD-PBE0, with the search for lower states, in our DFT code, 2 runs (111 atoms): 17 to 25 s each on one H100.", "relaxations of the film with the guest taken out, in r²SCAN at the searches' cutoff, in our DFT code, 2 runs (110 atoms): 80 to 103 s each on 4 vCPUs (AMD EPYC 9755).", "relaxations at each charge, in r²SCAN at the searches' cutoff, in our DFT code: 2 s on 4 vCPUs (AMD EPYC 9755).", "the free atom in r²SCAN, in our DFT code (1 atoms): 24 s on 8 vCPUs (AMD EPYC).", "the free atom in r²SCAN+rVV10, in our DFT code (1 atoms): 31 s on 8 vCPUs (AMD EPYC).", "the free atom in PBEsol, in our DFT code (1 atoms): 10 s on 8 vCPUs (AMD EPYC).", "the free atom in HSE06, in our DFT code (1 atoms): 27 s on 8 vCPUs (AMD EPYC).", "the free atom in DD-PBE0, in our DFT code (1 atoms): 44 s on 8 vCPUs (AMD EPYC).", "the guest's own crystal, relaxed in r²SCAN, in our DFT code (1 atoms): 12 s on 8 vCPUs (AMD EPYC).", "the guest's own crystal, relaxed in r²SCAN+rVV10, in our DFT code (1 atoms): 15 s on 8 vCPUs (AMD EPYC).", "the guest's own crystal, relaxed in PBEsol, in our DFT code (1 atoms): 9 s on 8 vCPUs (AMD EPYC)."]}